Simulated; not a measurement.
{"title": "A matched pair for the selective deposition of Ru: Ru(tmm)(CO)₃, with BuSH as the inhibitor, on Ru(0001) and on fluorinated Si₃N₄", "precursor": "Ru(tmm)(CO)₃ [tricarbonyl(trimethylenemethane)ruthenium]", "inhibitor": "BuSH [butanethiol]", "co-reactant": "H₂ [hydrogen]", "series": ["Selective deposition: Ru(tmm)(CO)₃ [tricarbonyl(trimethylenemethane)ruthenium], after BuSH [butanethiol], on two surfaces. The first is bare Ru(0001), and the second is each member in turn"], "method": "Plane-wave PAW DFT, on periodic slabs. Learned potentials quenched any glass and proposed the poses and paths, and r²SCAN+rVV10 refined the lowest, so it gives the structures, bond lengths and charges. The other functionals' energies are single points on those structures, with hybrids only where the slab has a gap. A lower pose or path may exist, and only a few sorts of first reaction were searched. On a layer those were up to three sorts at what is left of the surface, and one attack on the inhibitor.", "known_errors": "Such calculations failed our test of whether they predict a measured selectivity. A kinetic rule, which we fixed beforehand, turned their energies into a call of growth on one surface, on the other, or with no selectivity. It was right for 22 of 50 published cases (44%), where always saying “no selectivity” is right for 25. Of the 25 selective cases it got 6 and had 3 backwards, and it called 9 of the other 25 selective. Where all the functionals agreed it was right for 19 of 38. On 24 further cases it got 11, as does that same guess. This tests the slabs, the energies and that rule together, and says nothing of any one energy's accuracy. The simpler comparisons of rates that are given here weren't tested themselves, and neither they nor the methods' agreement should be read as a forecast of whether or where a film grows. Each surface is one small, ideal patch, which is taken to stay as it is. A rate is that of the most reactive site that was found, however scarce, so a face with few such sites can seem as reactive as one with many. Steps, grain boundaries, dirt, later reactions, the precursor's decomposition in the gas and the growth of nuclei are left out, so a ratio of first steps' rates isn't a film's selectivity. This method's transition states missed our check against measurements: r²SCAN+rVV10 put 18 of 19, mostly of small molecules on silicon and metals, lower against the gas than experiments do, and was off by 0.38 eV on average (76% of their mean size, or 3.7 decades in a rate at 250 °C), and rev-vdW-DF2 by 0.30 eV (59%). A second check judged r²SCAN+rVV10's mean errors by pass marks that we fixed beforehand. Its measurements are mostly of small molecules, and its desorptions mostly of weakly bound ones, near 200 K. The 55 free-energy barriers to desorption from metals were 22% off, mostly too high, which passes, but is no better than guessing one value for all (rev-vdW-DF2 was 30% off, mostly too low, and misses). Without Au and Ag r²SCAN+rVV10's error is 32%, which would miss. The 31 on bare oxides and graphite were 18% off, which passes (rev-vdW-DF2 was 29% off, and misses). The 20 prefactors of desorption were 1.5 decades off, mostly too high, which only just passes, but is no better than guessing one value for all. The 16 free-energy barriers to a first reaction on metals were 26% off, mostly too low, which misses (rev-vdW-DF2 was 26% off, mostly too low, and misses). The 14 free-energy barriers to a layer's decomposition on metals were 51% off, mostly too high, which misses, and is no better than guessing one value for all (rev-vdW-DF2 was 50% off, and misses). The worst was four times too high, in a perfect layer that left its fragments no free site, and 3 more layers gave no value. The 10 chances that a precursor reacts at a collision were 4.2 decades off, too high in 8, which misses, and is no better than guessing one value for all (rev-vdW-DF2 was 4.0 decades off, too high in 8, and misses). About half of those references are our estimates from the dose that saturates a face, whereas the calculation is for its best site. The 12 chances that H₂ or CH₄ reacts at a collision with a metal were 1.6 decades off, too high in 12, which passes (rev-vdW-DF2 was 1.0 decades off, too high in 10, and passes). The 43 full layers' densities were 27% off, which misses. On metals the outcome was right for 42 of 43 molecules that react on heating, and 18 of 27 that leave whole, which misses. Another 5 of its slowest cases hadn't ended. No rate was checked for a precursor of Mo, Ru or Hf, on a native oxide, or for any precursor on a layer. The fluorinated Si₃N₄ slab isn't in its lowest form. The values here count from the slab as it was prepared, unless they say otherwise.", "definitions": "Energies are electronic ones, in eV, with no zero-point term. A binding energy, a top and a reaction energy count from the surface and the molecule apart, and are negative where they lie lower. A reaction's top is its highest saddle, or what stands in for one, and its products may lie higher still. Its barrier is that top above the whole molecule's bound state, as it's given. No barrier was searched between that state and the gas or a path's start, so the desorption barrier is taken as the binding's size. A reaction's values are those of the site where its path was followed, and its product may lie lower at another. A table of the fastest reaction's rates takes each method's own fastest at each temperature. But on a layer each reaction's way in from the gas was followed too, and gives the top where it's the harder step. A layer's loss counts from the intact layer, with any co-reactant apart. It's that of one of the better-held molecules, so a weaker one may go sooner, and the last ones later. A method that has no value for it is given r²SCAN+rVV10's in the fates. Those and the uptakes are a freshly dosed layer's, before any co-reactant. A star marks what is bound to the surface, and ·H a molecule or ligand that has taken up a hydrogen.", "rates": {"about": "Rates are by transition-state theory, from each named method's energies on r²SCAN+rVV10's structures, with a value for each temperature. The spread is the range of the methods' logarithms. rev-vdW-DF2 and optB88-vdW are close kin, so their agreement shows little. Gases are ideal, with their translation, rigid rotation, symmetry number and spin. Calculated vibrations are r²SCAN+rVV10's harmonic ones, of the whole molecule and of the surface's light atoms that it engages. A small imaginary one counts as real, and any under 50 cm⁻¹ is raised to that. Estimated vibrations come from a rule of ours, which turns a gas's rigid motions into soft vibrations and is fitted to calculated ones, so their prefactors are only typical ones. On 919 calculated states, most of them outside that fit, it misses the free energy's thermal part by 12% on average (about 13-fold in a rate at 280 °C), and by far more with bulky ligands, so it's shifted to match a like calculated state where there is one. For a bulky precursor that is bonded or reacting on an insulator's layer, that shift instead comes from fits of ours to how tightly its structure is held, made on about 4,000 calculated states. With each face left out in turn, they miss those states' thermal part by 5% on average (about threefold in a rate at 250 °C). They're less sure in the most crowded states, and at a top that is no saddle. On a conductor's layer the same fits are used, and are less sure, since they were made on insulators. They're corrected there by half of their mean miss on the clean face, for that precursor or else for others. Every site is taken to cover 0.2 nm², to match the calculated one, to ignore its neighbours and to trap each molecule that strikes it while it's empty. Desorption follows from that by detailed balance. “At once” marks a constant over kT/h, about 10¹³ s⁻¹, where this theory fails and no spread is given. A reaction's rate is how fast an unreacted site is converted for good, if that were its only reaction. A product can fall back until its by-product leaves, or until a further step uses it up, which is assumed to take a second. Only the time that a site spends unreacted is counted, so a rate can exceed that step's. A layer's group that leaves as a molecule counts as lost only once it's in the gas. An H atom that splits off an arriving molecule on a metal is assumed not to return. The rate includes the wait for a molecule, so it can't exceed the collisions, and methods that all reach that limit may still differ on the barrier. Tunnelling, other conformers and a weakly bound molecule's free gliding are left out, so the spread isn't the whole error. These are single steps on an ideal face, and not rates of growth.", "celsius": [150, 250, 350], "pressures_Pa": {"precursor": 10, "inhibitor": 100, "co-reactant": 100}}, "surfaces": {"Ru(0001)": {"is": "bare Ru(0001)", "work_function_eV": {"r²SCAN+rVV10": 5.15}}, "fluorinated Si₃N₄": {"is": "amorphous Si₃N₄ with 4.3 F and 4.3 NH per nm²", "note": "This is one patch of 1.2 nm² of one glass, whose sites differ from each other and from other patches'. Its top has tetrahedra that share an edge, which may be unusually reactive.", "slab's_band_edges_from_the_vacuum_eV": {"r²SCAN+rVV10": {"highest_filled": -6.24, "lowest_empty": -2.17}, "HSE06-D3(BJ)": {"highest_filled": -6.92, "lowest_empty": -1.94}}}}, "precursor_on_the_clean_surfaces": {"Ru(0001)": {"cell": "1.01 nm², 64 atoms before the gas, 3×3 k-points and 540 eV", "doubts": ["Some of these results are doubtful; see the notes after them."], "whole_molecule": {"held_by": "10 bonds between its C and the face's Ru, 3 bonds between its Ru and the face's Ru and 1 bond between its O and the face's Ru", "shortest_distances_Å": {"its C to the face's Ru": 2.0, "its Ru to the face's Ru": 2.66, "its O to the face's Ru": 2.19}, "its_most_stretched_bond": "Ru–C, by 61%", "bader_charge_of_the_bound_molecule_e": -1.39, "binding_energy_eV": {"r²SCAN+rVV10": -4.17, "rev-vdW-DF2": -3.54, "optB88-vdW": -3.2, "spread": "0.97 eV (23%)"}, "vibrations": "calculated", "desorption": {"log10_prefactor_per_second_at_250_C": 18.9, "log10_rate_constant_per_second": {"r²SCAN+rVV10": [-32.3, -22.5, -15.8], "rev-vdW-DF2": [-24.7, -16.3, -10.7], "optB88-vdW": [-20.7, -13.1, -8.0], "spread": [11.6, 9.4, 7.8]}}}, "fastest_reaction_by_r²SCAN+rVV10_at_250_C": {"equation": "Ru(tmm)(CO)₃ → C₇H₅O₃Ru* + H*, by C–H scission", "doubts": ["Its top is the highest structure on the lowest way through all that DFT's search calculated, and may be no true saddle.", "Some of these results are doubtful; see the notes after them."], "sort": "scission of one of its C–H bonds", "lengths_at_its_top_Å": {"C–H, parting": 1.57}, "bader_charge_of_the_gas's_atoms_at_its_end_e": -1.74, "reaction_energy_eV": {"r²SCAN+rVV10": -4.55, "rev-vdW-DF2": -3.88, "optB88-vdW": -3.49, "spread": "1.06 eV (23%)"}, "vibrations": "calculated", "log10_prefactor_per_second_at_250_C": 13.1, "notes_on_the_results": {"doubts": ["An approximate top stands in for its transition state, so its rate is rough."]}}, "other_reactions": [{"equation": "Ru(tmm)(CO)₃ → Ru(tmm)(CO)₂* + CO*", "doubts": ["Some of these results are doubtful; see the notes after them."], "r²SCAN+rVV10": {"reaction_energy_eV": -4.26}, "notes_on_the_results": {"doubts": ["At 250 °C its product mostly falls back.", "Its top has no imaginary vibration among the atoms that were moved, so it's very flat, or needs more of the face to move.", "Its reaction energy is that of a lower form of the product, to which no way was calculated."]}}], "notes_on_the_results": {"doubts": ["The bound molecule has a bond far longer than in the gas (Ru–C, by 61%), so it's only loosely called whole. Its binding, and the barriers that count from it, are those of a molecule that has already opened or partly come apart."]}}, "fluorinated Si₃N₄": {"cell": "1.16 nm², 95 atoms before the gas, 1×1 k-points and 570 eV", "whole_molecule": {"held_by": "1 hydrogen bond between its O and the face's H", "shortest_distances_Å": {"its O to the face's H": 2.23}, "bader_charge_of_the_bound_molecule_e": 0.02, "binding_energy_eV": {"r²SCAN+rVV10": -0.68, "rev-vdW-DF2": -0.59, "optB88-vdW": -0.82, "HSE06-D3(BJ)": -0.77, "ωB97M-V": -0.73, "spread": "0.23 eV (34%)"}, "vibrations": "calculated", "desorption": {"log10_prefactor_per_second_at_250_C": 17.1, "log10_rate_constant_per_second": {"r²SCAN+rVV10": [10.4, 11.7, 12.5], "rev-vdW-DF2": [11.4, 12.5, "at once"], "optB88-vdW": [8.7, 10.3, 11.4], "HSE06-D3(BJ)": [9.3, 10.8, 11.8], "ωB97M-V": [9.7, 11.2, 12.1], "spread": [2.7, 2.2, null]}}}, "fastest_reaction_by_r²SCAN+rVV10_at_250_C": {"equation": "N–H* + Ru(tmm)(CO)₃ → N–Ru(CO)₃(tmm·H)*", "doubts": ["Some of these results are doubtful; see the notes after them."], "sort": "addition of the face's N–H to its tmm ligand and its Ru", "lengths_at_its_top_Å": {"N–H, parting": 1.03, "H–C, forming": 2.06, "Ru–N, forming": 2.86}, "bader_charge_of_the_gas's_atoms_at_its_end_e": 0.57, "reaction_energy_eV": {"r²SCAN+rVV10": -0.64, "rev-vdW-DF2": -0.51, "optB88-vdW": -0.75, "HSE06-D3(BJ)": -0.7, "ωB97M-V": -0.74, "spread": "0.24 eV (38%)"}, "vibrations": "calculated", "log10_prefactor_per_second_at_250_C": 12.4, "notes_on_the_results": {"doubts": ["Its saddle is very loose, or another motion's.", "Its reaction energy is that of a lower form of the product, to which no way was calculated."]}}, "other_reactions": [{"equation": "Ru(tmm)(CO)₃ → Ru(tmm)(CO)₂* + CO", "r²SCAN+rVV10": {"reaction_energy_with_the_by_product_in_the_gas_eV": 0.9}}, {"equation": "Ru(tmm)(CO)₃ → RuC₇H₆O₃*, with new covalent bonds", "r²SCAN+rVV10": {"reaction_energy_eV": -0.21}}]}}, "inhibitor_on_the_clean_surfaces": {"Ru(0001)": {"cell": "1.01 nm², 64 atoms before the gas, 3×3 k-points and 510 eV", "whole_molecule": {"held_by": "2 bonds between its S and the face's Ru", "shortest_distances_Å": {"its S to the face's Ru": 2.3}, "bader_charge_of_the_bound_molecule_e": -0.01, "binding_energy_eV": {"r²SCAN+rVV10": -2.08, "rev-vdW-DF2": -1.77, "optB88-vdW": -1.71, "spread": "0.37 eV (18%)"}, "vibrations": "calculated", "desorption": {"log10_prefactor_per_second_at_250_C": 18.3, "log10_rate_constant_per_second": {"r²SCAN+rVV10": [-5.8, -1.2, 1.9], "rev-vdW-DF2": [-2.1, 1.8, 4.5], "optB88-vdW": [-1.4, 2.4, 4.9], "spread": [4.4, 3.6, 3.0]}}}, "fastest_reaction_by_r²SCAN+rVV10_at_250_C": {"equation": "BuSH → SBu* + H*, by S–H scission", "sort": "scission of its S–H bond", "lengths_at_its_top_Å": {"S–H, parting": 1.4}, "bader_charge_of_the_gas's_atoms_at_its_end_e": -0.54, "vibrations": "calculated", "log10_prefactor_per_second_at_250_C": 12.3}, "other_reactions": [{"equation": "BuSH → C₄H₉S* + H*, by C–H scission", "doubts": ["Some of these results are doubtful; see the notes after them."], "notes_on_the_results": {"doubts": ["Its reaction energy is that of a lower form of the product, to which no way was calculated."]}}]}, "fluorinated Si₃N₄": {"cell": "1.16 nm², 95 atoms before the gas, 1×1 k-points and 570 eV", "whole_molecule": {"held_by": "1 hydrogen bond between its S and the face's H", "shortest_distances_Å": {"its S to the face's H": 2.69}, "bader_charge_of_the_bound_molecule_e": 0.03, "binding_energy_eV": {"r²SCAN+rVV10": -0.7, "rev-vdW-DF2": -0.65, "optB88-vdW": -0.84, "HSE06-D3(BJ)": -0.8, "ωB97M-V": -0.78, "spread": "0.19 eV (27%)"}, "vibrations": "calculated", "desorption": {"log10_prefactor_per_second_at_250_C": 16.7, "log10_rate_constant_per_second": {"r²SCAN+rVV10": [9.8, 11.1, 12.0], "rev-vdW-DF2": [10.4, 11.6, 12.4], "optB88-vdW": [8.1, 9.8, 10.9], "HSE06-D3(BJ)": [8.6, 10.2, 11.2], "ωB97M-V": [8.9, 10.4, 11.4], "spread": [2.3, 1.8, 1.5]}}}, "fastest_reaction_by_r²SCAN+rVV10_at_250_C": {"equation": "BuSH → SBu* + H*, by S–H scission, opening one of the face's Si–N bonds", "doubts": ["Some of these results are doubtful; see the notes after them."], "sort": "scission of its S–H bond", "lengths_at_its_top_Å": {"S–H, parting": 1.64, "N–Si, parting": 1.84, "H–N, forming": 1.32, "S–Si, forming": 2.63}, "bader_charge_of_the_gas's_atoms_at_its_end_e": -0.26, "vibrations": "calculated", "log10_prefactor_per_second_at_250_C": 11.8, "notes_on_the_results": {"doubts": ["By r²SCAN+rVV10 at 250 °C its product mostly falls back, so its rate rests on the assumed further step, and would be higher if that is quicker."]}}, "other_reactions": [{"equation": "F* + BuSH → SBu* + HF", "r²SCAN+rVV10": {"reaction_energy_with_the_by_product_in_the_gas_eV": 0.79}}]}}, "inhibitor_layers": {"Ru(0001)": {"form": "a layer of C₄H₉S from BuSH, held by S–Ru bonds (BuSH → C₄H₉S* + ½ H₂)", "molecules_in_the_cell": 9, "molecules_per_nm2": 5.7, "height_Å": 7.7, "bonds_to_the_face": {"S–Ru": {"for_each_molecule": 2.8, "mean_Å": 2.37}}, "share_of_the_face_hidden_from_above": 0.99, "widest_opening_from_above_Å": 0.2, "widest_opening_with_one_missing_Å": 2.3, "energy_of_adding_the_first_eV": {"r²SCAN+rVV10": -2.93, "rev-vdW-DF2": -2.64, "optB88-vdW": -2.6, "spread": "0.33 eV (11%)"}, "loss_by_heat": {"equation": "C₄H₉S* → C₄H₉* + S*", "doubts": ["Some of these results are doubtful; see the notes after them."], "reaction_energy_eV": {"r²SCAN+rVV10": 0.16, "rev-vdW-DF2": 0.11, "optB88-vdW": 0.09, "spread": "0.07 eV (44%)"}, "vibrations": "calculated and estimated", "log10_rate_of_crossing_its_top_per_molecule_per_second": {"r²SCAN+rVV10": [4.7, 6.3, 7.4], "rev-vdW-DF2": [5.4, 6.8, 7.8], "optB88-vdW": [5.0, 6.5, 7.6], "spread": [0.7, 0.5, 0.4]}, "notes_on_the_results": {"doubts": ["By r²SCAN+rVV10 at 250 °C its product mostly falls back, so its rate of crossing is an upper limit on its decomposing by this path.", "In C₄H₉S* → C₄H₉* + S* nothing was followed to the gas. Its products were reached by no joined path, and may still lie far above their lowest places. So the molecule may decompose nearly as fast as it crosses that top.", "Its reaction energy is that of a lower form of the product, to which no way was calculated.", "The layer is crowded, in that its weakest molecule gains 1.0 eV less than a lone one in r²SCAN+rVV10. Any one molecule's loss can relieve that, so a fast loss may only thin the layer.", "Some states of C₄H₉S* → C₄H₈ + SH* were found at another of the layer's molecules than its first path, so the atoms that are listed for those may be a bystander's."]}}, "loss_by_H₂": {"equation": "C₄H₉S* + H₂ → BuSH + H*", "doubts": ["Some of these results are doubtful; see the notes after them."], "note": "In r²SCAN+rVV10 its top is crossed far faster than this, and the rate is set by the escape of what leaves.", "reaction_energy_with_the_by_product_adsorbed_eV": {"r²SCAN+rVV10": 0.46, "rev-vdW-DF2": 0.58, "optB88-vdW": 0.65, "spread": "0.19 eV (41%)"}, "reaction_energy_with_the_by_product_in_the_gas_eV": {"r²SCAN+rVV10": 1.57, "rev-vdW-DF2": 1.49, "optB88-vdW": 1.74, "spread": "0.25 eV (16%)"}, "vibrations": "calculated", "log10_rate_per_molecule_per_second": {"r²SCAN+rVV10": [-9.5, -5.2, -2.9], "rev-vdW-DF2": [-7.8, -4.5, -2.4], "optB88-vdW": [-10.8, -6.9, -4.3], "spread": [3.0, 2.4, 1.9]}, "notes_on_the_results": {"doubts": ["Another proposed path, which might be lower, came to nothing in DFT.", "A stretch of its way has no located saddle, and a higher one may lie there.", "Its saddle is very loose, or another motion's.", "This is of H₂'s binding. No bound state of the whole molecule was found.", "The layer is crowded, in that its weakest molecule gains 1.0 eV less than a lone one in r²SCAN+rVV10. Any one molecule's loss can relieve that, so a fast loss may only thin the layer."]}}}, "fluorinated Si₃N₄": {"form": "a layer of C₄H₉S and H from BuSH, held by S–Si bonds, in which each molecule has opened one of the face's own bonds (BuSH → C₄H₉S* + H*)", "molecules_in_the_cell": 2, "molecules_per_nm2": 1.7, "height_Å": 4.8, "bonds_to_the_face": {"S–Si": {"for_each_molecule": 1.0, "mean_Å": 2.11}}, "share_of_the_face_hidden_from_above": 0.54, "widest_opening_from_above_Å": 4.5, "widest_opening_with_one_missing_Å": 7.5, "face's_protons_left_in_the_cell": {"N–H": 7}, "energy_of_adding_the_first_eV": {"r²SCAN+rVV10": -1.66, "rev-vdW-DF2": -1.41, "optB88-vdW": -1.62, "HSE06-D3(BJ)": -1.76, "ωB97M-V": -1.66, "spread": "0.35 eV (21%)"}, "notes_on_the_results": {"doubts": ["By r²SCAN+rVV10 this form wouldn't be taken up in 100 s at 100 Pa and then stay for a second, between 100 and 300 °C, so the layer may not form."]}}}, "precursor_on_a_full_layer": {"Ru(0001)": {"note": "These take the layer as given, though r²SCAN+rVV10 doesn't show it to stay at 150 or 250 or 350 °C.", "whole_molecule": {"held_by": "no bond or hydrogen bond, going by distances", "shortest_distances_Å": {"its C to an inhibitor's H": 2.79}, "height_of_its_Ru_above_the_undisturbed_layer's_highest_heavy_atom_Å": 3.1, "bader_charge_of_the_bound_molecule_e": -0.01, "binding_energy_eV": {"r²SCAN+rVV10": -0.4, "rev-vdW-DF2": -0.31, "optB88-vdW": -0.5, "spread": "0.19 eV (48%)"}, "vibrations": "estimated", "desorption": {"log10_rate_constant_per_second": {"r²SCAN+rVV10": ["at once", "at once", "at once"], "rev-vdW-DF2": ["at once", "at once", "at once"], "optB88-vdW": [12.9, "at once", "at once"]}}}}, "fluorinated Si₃N₄": "It wasn't calculated, since this layer isn't shown to stay at any of these temperatures, by any of the methods."}, "precursor_on_a_layer_with_one_molecule_missing": {"Ru(0001)": {"note": "These take the layer as given, though r²SCAN+rVV10 doesn't show it to stay at 150 or 250 or 350 °C.", "not_searched": ["The products of scission of its Ru–CO bond didn't keep their bonds as DFT relaxed them."], "whole_molecule": {"held_by": "no bond or hydrogen bond, going by distances", "shortest_distances_Å": {"its H to an inhibitor's H": 2.17}, "height_of_its_Ru_above_the_undisturbed_layer's_highest_heavy_atom_Å": 2.1, "bader_charge_of_the_bound_molecule_e": -0.01, "binding_energy_eV": {"r²SCAN+rVV10": -0.52, "rev-vdW-DF2": -0.46, "optB88-vdW": -0.69, "spread": "0.23 eV (44%)"}, "vibrations": "estimated", "desorption": {"log10_rate_constant_per_second": {"r²SCAN+rVV10": [12.7, "at once", "at once"], "rev-vdW-DF2": ["at once", "at once", "at once"], "optB88-vdW": [10.6, 12.0, 12.8]}}}, "fastest_reaction_by_r²SCAN+rVV10_at_250_C": {"equation": "Ru(tmm)(CO)₃ → C₇H₅O₃Ru* + H*, by C–H scission", "doubts": ["Some of these results are doubtful; see the notes after them."], "sort": "scission of one of its C–H bonds", "lengths_at_its_top_Å": {"C–H, parting": 1.51}, "reaction_energy_eV": {"r²SCAN+rVV10": -0.26, "rev-vdW-DF2": 0.15, "optB88-vdW": -0.02, "spread": "0.41 eV (158%)"}, "vibrations": "estimated", "log10_prefactor_per_second_at_250_C": 11.2, "notes_on_the_results": {"doubts": ["By r²SCAN+rVV10 at 250 °C its H could return within a second, so its rate holds only if that H is carried off.", "Its saddle wasn't followed down to the reactants and the products."]}}, "other_reactions": [{"doubts": ["Some of these results are doubtful; see the notes after them."], "r²SCAN+rVV10": {"reaction_energy_with_the_by_product_in_the_gas_eV": 0.19}, "notes_on_the_results": {"doubts": ["Its top is a constrained structure, and no saddle.", "Its top is a structure with its bonds held at the far end of the learned potential's path, which was still rising there.", "The path was still rising at its top, so the true one may be higher, unless that rise was only the springs' strain.", "In the learned potential its products didn't keep the equation's bonds while they lay together on the surface, so only their energy apart is given.", "Other bonds changed too, or an inhibitor was pushed up, and the energies include that."]}}]}, "fluorinated Si₃N₄": "It wasn't calculated, since this layer isn't shown to stay at any of these temperatures, by any of the methods."}, "comparison": {"about": "These are calculated steps on ideal slabs, and no forecast of whether or where a film grows, even where the methods agree. A rule that we built on such steps called 22 of 50 published cases of selective deposition rightly (44%), where always saying “no selectivity” gets 25. What follows comes from the same states as the rates above. The precursor's uptake is how often an empty site gains it for at least a second. Where the bound molecule stays that long, every collision is assumed to count, less any that a calculated saddle before that state turns back. Otherwise it's the collisions times the chance of its likeliest reaction that leaves its central atom there. It has a range where a product can fall back or carry that atom off, or where the whole molecule, if it ignored its neighbours, would fill most sites but leaves within a second, as the further step that uses that state up takes a second or no time. Where r²SCAN+rVV10 has a by-product leave within that second, its calculated exit is the further step, and gives no range. By our own criterion the inhibitor stays where a lone molecule takes the layer's form within 100 s at 100 Pa, and then can't return to the gas within a second. A form that loses an H to a metal, or an acidic one to a bare metallic nitride's N or a metal's adsorbed O (whose hop to the metal is assumed), stays instead unless it's over 0.2 eV uphill in free energy, with that H adsorbed or gone as H₂ at 0.1 Pa, and always where we lack the H's energy. The layer is then taken to be complete, unless heat removes one of its molecules, or takes one over the top of a scission on a metal (other than a β hydrogen's), within a second, which may only thin it, and the precursor then has no rate. Nor has it where a form that wouldn't last crosses such a top, or loses one of two fragments other than H, sooner than it returns to the gas. Otherwise, where no form stays the surface is taken to be clean, though a few molecules may still break there, and where only another form does, whose layer wasn't calculated, the precursor has no rate. A layer is full by our own cut-off on what a further molecule gains, and a missing molecule's site is as it was before the inhibitor came. Further bonds, cross-links and reactions of a molecule's leftover ligands are left out, and only a few sorts of loss were searched. A form that has given off a by-product is assumed not to return, though on a hydroxylated oxide it might, by taking a neighbouring OH's proton.", "the_inhibitor's_fate": {"Ru(0001)": {"r²SCAN+rVV10": ["thins or decomposes", "thins or decomposes", "thins or decomposes"], "rev-vdW-DF2": ["thins or decomposes", "thins or decomposes", "thins or decomposes"], "optB88-vdW": ["thins or decomposes", "thins or decomposes", "thins or decomposes"]}, "fluorinated Si₃N₄": {"r²SCAN+rVV10": ["doesn't stay by the paths that were found", "doesn't stay by the paths that were found", "doesn't stay by the paths that were found"], "rev-vdW-DF2": ["doesn't stay by the paths that were found", "doesn't stay by the paths that were found", "doesn't stay by the paths that were found"], "optB88-vdW": ["has no known fate (its layer's energies and a lone molecule's disagree)", "has no known fate (its layer's energies and a lone molecule's disagree)", "has no known fate (its layer's energies and a lone molecule's disagree)"], "HSE06-D3(BJ)": ["doesn't stay by the paths that were found", "doesn't stay by the paths that were found", "has no known fate (its layer's energies and a lone molecule's disagree)"], "ωB97M-V": ["doesn't stay by the paths that were found", "doesn't stay by the paths that were found", "doesn't stay by the paths that were found"]}}, "log10_of_the_precursor's_uptake_on_Ru(0001)_over_that_on_fluorinated Si₃N₄": {"without the inhibitor": {"r²SCAN+rVV10": [14.8, 13.2, "11.6 to 13.6"], "rev-vdW-DF2": [15.3, 14.2, "11.9 to 14.7"], "optB88-vdW": [12.4, 11.8, "9.9 to 12.7"], "spread": [2.9, 2.4, 2.0]}}, "at_250_C": {"the inhibitor": "By r²SCAN+rVV10, on Ru(0001) the inhibitor thins or decomposes, and on fluorinated Si₃N₄ it doesn't stay by the paths that were found. On Ru(0001) heat breaks up a better-held molecule of the layer in very roughly 10^-6 s (C₄H₉S* → C₄H₉* + S*, +0.2 eV), though its fragments may rejoin. What that leaves can differ from the calculated gap. By optB88-vdW, on fluorinated Si₃N₄ it has no known fate (its layer's energies and a lone molecule's disagree).", "without the inhibitor": "By r²SCAN+rVV10, on Ru(0001) the precursor binds by 4.2 eV and stays, and is assumed to be taken up at every collision, which is an upper limit, as any barrier on its way in is left out. On Ru(0001) its bound state already has a bond far longer than in the gas, and so is partly reacted. On fluorinated Si₃N₄ the precursor is taken up by reacting (N–H* + Ru(tmm)(CO)₃ → N–Ru(CO)₃(tmm·H)*), at about 10^-9 s⁻¹. On fluorinated Si₃N₄ that reaction may have an easier way than the one that is given, so the rate may be too low. Its calculated uptake is at least tenfold faster on Ru(0001) by all 3 methods."}}, "run_times": {"about": "Measured hours of all the calculations that this pair draws on, most of which other records share. A card is a GPU.", "programs": ["dft", "dft", "PET-MAD-S 1.6.0", "dft-python", "simple-dftd3 1.7"], "r²SCAN+rVV10": {"core_hours": 2180.36}, "rev-vdW-DF2": {"core_hours": 306.86}, "optB88-vdW": {"core_hours": 310.69}, "HSE06-D3(BJ)": {"core_hours": 42.54}, "ωB97M-V": {"core_hours": 101.74, "card_hours": 0.01}, "searches, and other runs": {"core_hours": 970.3, "card_hours": 0.31}}}